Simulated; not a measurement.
{"material": "amorphous Ge₅₀Si₁₄Se₂₁Te₁₅", "nominal_atomic_percent": {"Ge": 50.0, "Se": 21.0, "Si": 14.0, "Te": 15.0}, "how_its_cells_were_made": "A learned potential (a NEP) cooled 6 melts of about 100 atoms (starting temperature 1200 K) at 0.7 K/ps, under 0.3 GPa, and another, PET-MAD, annealed them. VASP, in r²SCAN+rVV10 without spin, then relaxed each glass's atoms and volume at 0 K. The melts were cooled under a load, which was chosen to bring six trial glasses near their measured densities. So fast a quench leaves more disorder than a real glass has, and the composition may really crystallise or unmix.", "cell": "Number 3 of 6. One cell's values scatter about the glass's.", "atoms_in_the_cell": {"Ge": 50, "Se": 21, "Si": 14, "Te": 15}, "structure": {"method": "A learned potential's quench, last relaxed in r²SCAN+rVV10 by our DFT code.", "cubic_cell_side_angstrom": 13.816, "positions_angstrom": {"Ge": [[2.43, 5.62, 3.32], [9.99, 1.72, 3.81], [2.6, 6.2, 9.61], [5.03, 3.45, 2.66], [0.17, 5.4, 4.53], [4.96, 4.89, 6.2], [9.27, 5.68, 6.3], [9.23, 10.7, 2.64], [2.02, 5.59, 0.84], [12.67, 6.07, 7.96], [2.35, 13.48, 2.46], [6.93, 7.84, 13.13], [5.13, 8.42, 0.84], [7.87, 4.14, 13.24], [2.29, 1.29, 10.22], [10.48, 0.44, 5.97], [7.58, 11.31, 0.81], [7.52, 4.56, 10.83], [1.32, 2.64, 8.31], [6.87, 1.04, 7.88], [9.53, 4.98, 9.29], [10.76, 7.46, 12.91], [3.89, 13.16, 10.39], [5.94, 8.44, 9.56], [6.65, 8.15, 7.2], [7.8, 0.64, 3.25], [3.55, 4.14, 13.3], [7.66, 12.11, 4.02], [9.19, 6.75, 2.47], [3.26, 0.32, 0.23], [7.83, 10.03, 12.56], [2.28, 2.13, 12.57], [7.52, 13.77, 0.84], [5.78, 7.82, 3.1], [13.74, 12.15, 9.03], [3.87, 5.96, 11.68], [11.12, 1.45, 8.23], [12.73, 3.45, 7.71], [8.72, 6.38, 0.12], [4.09, 13.69, 4.12], [5.59, 1.06, 13.65], [0.31, 9.47, 9.35], [8.61, 8.1, 5.59], [5.23, 10.89, 1.26], [12.3, 5.77, 11.95], [5.7, 5.48, 3.87], [11.44, 9.05, 7.98], [2.67, 4.67, 7.63], [6.19, 6.64, 11.18], [4.35, 9.53, 4.18]], "Se": [[13.23, 11.09, 2.46], [12.26, 8.19, 0.84], [0.18, 6.76, 10.12], [1.34, 1.19, 6.39], [5.33, 2.38, 6.2], [12.46, 7.29, 4.45], [11.12, 13.1, 12.91], [12.26, 12.67, 5.6], [2.67, 3.2, 2.93], [1.04, 6.34, 6.67], [12.72, 3.51, 5.26], [11.34, 3.98, 10.75], [1.69, 11.4, 5.61], [9.73, 2.69, 13.77], [6.9, 5.68, 7.48], [2.64, 10.05, 9.96], [10.83, 13.79, 2.29], [10.21, 9.77, 5.96], [12.2, 4.57, 1.85], [2.33, 9.21, 2.93], [0.37, 0.9, 2.94]], "Si": [[3.61, 8.31, 8.99], [1.52, 11.31, 3.28], [5.69, 3.39, 0.37], [13.61, 4.9, 0.02], [9.14, 0.58, 13.03], [5.72, 0.85, 11.22], [2.87, 13.33, 6.15], [9.97, 9.4, 11.73], [5.72, 1.61, 4.0], [11.58, 6.71, 2.44], [8.03, 8.65, 3.32], [5.3, 11.67, 3.63], [11.23, 11.35, 11.4], [12.65, 13.09, 3.4]], "Te": [[13.68, 10.77, 11.71], [5.43, 3.11, 10.04], [8.29, 4.64, 3.82], [8.17, 0.25, 10.71], [3.55, 11.67, 13.16], [6.56, 10.8, 10.41], [4.59, 12.59, 7.81], [8.95, 2.88, 7.58], [13.55, 0.62, 10.3], [13.6, 2.47, 13.2], [11.01, 11.78, 8.91], [4.04, 8.1, 6.45], [2.85, 7.85, 13.34], [8.24, 12.71, 6.56], [9.5, 8.08, 9.65]]}}, "density": {"method": "The volume that VASP's r²SCAN+rVV10 gave after the learned potential's quench.", "known_error": "It was about 4% under the measured density in 32 chalcogenide glasses and films.", "g_per_cm3": 4.78}, "thermal_conductivity": {"method": "Calculated by the harmonic theory of Allen and Feldman, in r²SCAN+rVV10 without spin, by our plane-wave PAW DFT code. That relaxed the cell's atoms again at its volume, to 0.003 eV/Å, and found its force constants by perturbation theory, at 300 eV and Γ. They were interpolated to 4×4×4 wavevectors. The long-ranged forces of the Born charges are left out in this cell, where the filled and empty levels at that k-point, which may be a defect's, lie within 0.5 eV, and the levels there are smeared by 0.05 eV. A mode's diffusivity sums its couplings to the others by the heat flux, and we gave that sum's delta function a Gaussian's standard deviation of 0.47 meV, which is four spacings of the lower half of the modes. The modes have Bose–Einstein statistics, and the structure is frozen at every temperature. Anharmonicity, the long free paths of sound waves, any electrons' heat and a film's interfaces are left out.", "known_error": "It usually reads low, and it failed its check on changes. For about 35 chalcogenide glasses and films at room temperature, it gave a median of about 0.75 of the measured value, and 0.6 to 1.15 for eight in ten. Most bulk selenides read about 0.7, as did Ge₂Sb₂Te₅, the best-measured film, while one laboratory's films and two Te-rich glasses mostly read high. It followed the changes among bulk Ge–Ga–Se glasses, but among like tellurides it did worse than assuming none. Other temperatures are unchecked, and many such glasses soften or crystallise below 600 K.", "at_300_k_w_per_m_k": 0.208, "along_x_y_and_z_at_300_k_w_per_m_k": [0.201, 0.197, 0.226], "by_temperature_w_per_m_k": {"100 K": 0.183, "150 K": 0.197, "200 K": 0.203, "250 K": 0.206, "300 K": 0.208, "400 K": 0.21, "500 K": 0.211, "600 K": 0.211}}, "run_times": ["r²SCAN+rVV10 relaxation, perturbation theory and Allen–Feldman sums in our DFT code (100 atoms): 766 s on 16 vCPUs (AMD EPYC)."]}